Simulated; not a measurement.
{"material": "β-Al₀.₂₅Ga₁.₇₅O₃/β-Al₁.₅Ga₀.₅O₃ on β-Al₀.₂₅Ga₁.₇₅O₃(010)", "family": "junctions of β-Ga₂O₃'s alloys", "design": {"substrate": "beta-Al0.25Ga1.75O3", "face": "010", "first": "beta-Al0.25Ga1.75O3", "second": "beta-Al1.5Ga0.5O3"}, "junction": "β-Al₀.₂₅Ga₁.₇₅O₃/β-Al₁.₅Ga₀.₅O₃ on β-Al₀.₂₅Ga₁.₇₅O₃(010)", "structure": "β-gallia", "substrate": "β-Al₀.₂₅Ga₁.₇₅O₃", "face": "(010)", "method": {"program": "dft", "version": "0.2.0 for most permittivities and relaxations of superlattices", "settings": "PAW at 520 eV. Each layer is relaxed in r²SCAN as a strained bulk crystal. Its band edges are those of a dielectric-dependent hybrid, which is PBE0 with its share of exact exchange set once to the inverse of the layer's electronic permittivity in r²SCAN. r²SCAN adds the shifts from a finer k-mesh and from spin–orbit coupling. The potentials at the atoms of an r²SCAN superlattice line up the two layers, whose middles are held while the interfaces relax, and the barriers are the mean of its two interfaces'."}, "check_against_measurements": {"summary": "The barrier for electrons was compared with 10 measured junctions of β-(Al,Ga)₂O₃ on β-Ga₂O₃ (Bhuiyan et al., 2020, 2021 and 2023; Wakabayashi et al., 2018), each a valence offset from photoemission plus measured gaps, with up to 52% Al, which was rounded to eighths. Its mean error was 0.07 eV in a value and 0.12 eV in a change between two junctions, but nine of the ten come from one laboratory and are uncertain by 0.15 to 0.2 eV, and four are on (100), which isn't offered here since its calculated value depends by up to 0.2 eV on where the alloy's cell is cut. The barrier for holes, on which the type of alignment rests, failed its check, and the face's effect, alloys with In or more Al, other substrates and the gaps are unchecked.", "properties": {"barrier for electrons": {"bar": "met", "least_change_taken_as_resolved": "0.2 eV"}}, "failed": {"barrier for holes": "an error in a change of 0.133 eV, against a bar of 0.06 and 0.125 for predicting no change"}}, "warnings": "An alloy is one small ordered cell, the interfaces are undoped, and the atoms don't vibrate. Whether a layer could be grown, or would relax its strain, separate or take another structure, is untested.", "definitions": "The barrier for electrons is the second layer's conduction edge less the first's, and that for holes is the first's valence edge less the second's. Of the four methods, the last is the result, and the only one that the check against measurements speaks of. The substrate only sets the lattice in the plane. Strain is positive under tension, against a lattice that in an alloy is interpolated linearly between calculated ones.", "barriers_from_the_first_layer_into_the_second_eV": {"r²SCAN": {"electrons": 1.118, "holes": -0.167}, "HSE06": {"electrons": 1.055, "holes": -0.119}, "dielectric-dependent hybrid": {"electrons": 1.218, "holes": 0.178}, "that hybrid with spin–orbit coupling": {"electrons": 1.218, "holes": 0.178}}, "calculated_alignment": "straddling (type I)", "layers": [{"material": "β-Al₀.₂₅Ga₁.₇₅O₃", "is_an_ordered_model_of_an_alloy": true, "strains_along_the_cell_vectors_in_the_plane_percent": [0.0, 0.0], "principal_strains_in_the_plane_percent": [0.0, 0.0], "strain_along_the_growth_percent": -0.18, "mean_bonds_A": {"Al–O": 1.942, "Ga–O": 1.993, "Ga–O in tetrahedra": 1.843}, "electronic_permittivity_r2scan": 3.66, "share_of_exact_exchange": 0.273, "orbitals_of_the_edges_r2scan": {"valence": {"O 2p": 0.985, "Ga 4p": 0.005, "Ga 3d": 0.006}, "conduction": {"O 2s": 0.314, "O 2p": 0.026, "Al 3s": 0.039, "Ga 4s": 0.607, "Ga 4p": 0.013}}, "gap_eV": {"r²SCAN": 3.211, "HSE06": 4.351, "dielectric-dependent hybrid": 5.309, "that hybrid with spin–orbit coupling": 5.31}, "structure_before_relaxing_A": {"symbols": ["O", "O", "O", "O", "O", "O", "O", "O", "O", "O", "O", "O", "Al", "Ga", "Ga", "Ga", "Ga", "Ga", "Ga", "Ga"], "cell": [[5.785, 0.0, 0.0], [-2.9179, 11.843862, 0.0], [0.0, 0.0, 3.023]], "positions": [[0.154896, 1.954237, 0.0], [2.752158, 2.048988, 0.0], [0.039466, 5.874555, 0.0], [2.827633, 5.969306, 0.0], [0.114941, 9.794874, 0.0], [2.712203, 9.889625, 0.0], [4.286583, 0.047375, 1.5115], [1.573892, 3.872943, 1.5115], [4.171153, 3.967694, 1.5115], [-1.304054, 7.876168, 1.5115], [1.293208, 7.970919, 1.5115], [-1.419484, 11.796486, 1.5115], [2.976424, 4.026913, 0.0], [-0.109324, 7.816949, 0.0], [1.349626, 1.895018, 1.5115], [1.517474, 9.948844, 1.5115], [4.336464, 1.065948, 0.0], [-1.469364, 10.777914, 0.0], [-0.010414, 4.855983, 1.5115], [2.877514, 6.987878, 1.5115]]}, "structure_after_relaxing_A": {"symbols": ["O", "O", "O", "O", "O", "O", "O", "O", "O", "O", "O", "O", "Al", "Ga", "Ga", "Ga", "Ga", "Ga", "Ga", "Ga"], "cell": [[5.785, 0.0, 0.0], [-2.9179, 11.843862, 0.0], [0.0, 0.0, 3.017484]], "positions": [[0.157082, 1.990999, 0.0], [2.77587, 2.116999, 0.0], [0.026928, 5.853687, 0.0], [2.831387, 5.894978, 0.0], [0.114387, 9.785463, 0.0], [2.722528, 9.902598, 0.0], [4.29579, 0.057468, 1.508742], [1.608932, 3.893944, 1.508742], [4.114843, 3.992403, 1.508742], [-1.323788, 7.848258, 1.508742], [1.297678, 7.954128, 1.508742], [-1.413045, 11.827394, 1.508742], [2.962351, 4.040322, 0.0], [-0.109235, 7.778723, 0.0], [1.374997, 1.91109, 1.508742], [1.513877, 9.958215, 1.508742], [4.33982, 1.100389, 0.0], [-1.459147, 10.781283, 0.0], [-0.02691, 4.808947, 1.508742], [2.86665, 6.941329, 1.508742]]}}, {"material": "β-Al₁.₅Ga₀.₅O₃", "is_an_ordered_model_of_an_alloy": true, "strains_along_the_cell_vectors_in_the_plane_percent": [2.08, 2.34], "principal_strains_in_the_plane_percent": [2.05, 2.44], "strain_along_the_growth_percent": -1.37, "mean_bonds_A": {"Al–O": 1.946, "Al–O in tetrahedra": 1.787, "Ga–O in tetrahedra": 1.853}, "electronic_permittivity_r2scan": 3.18, "share_of_exact_exchange": 0.314, "orbitals_of_the_edges_r2scan": {"valence": {"O 2p": 0.979, "Al 3p": 0.01}, "conduction": {"O 2s": 0.286, "O 2p": 0.089, "Al 3s": 0.258, "Al 3p": 0.017, "Ga 4s": 0.337, "Ga 4p": 0.013}}, "gap_eV": {"r²SCAN": 4.162, "HSE06": 5.287, "dielectric-dependent hybrid": 6.705, "that hybrid with spin–orbit coupling": 6.705}, "structure_before_relaxing_A": {"symbols": ["O", "O", "O", "O", "O", "O", "O", "O", "O", "O", "O", "O", "Al", "Al", "Al", "Al", "Al", "Al", "Ga", "Ga"], "cell": [[5.785, 0.0, 0.0], [-2.9179, 11.843862, 0.0], [0.0, 0.0, 2.90308]], "positions": [[0.154896, 1.954237, 0.0], [2.752158, 2.048988, 0.0], [0.039466, 5.874555, 0.0], [2.827633, 5.969306, 0.0], [0.114941, 9.794874, 0.0], [2.712203, 9.889625, 0.0], [4.286583, 0.047375, 1.45154], [1.573892, 3.872943, 1.45154], [4.171153, 3.967694, 1.45154], [-1.304054, 7.876168, 1.45154], [1.293208, 7.970919, 1.45154], [-1.419484, 11.796486, 1.45154], [2.976424, 4.026913, 0.0], [-0.109324, 7.816949, 0.0], [1.349626, 1.895018, 1.45154], [1.517474, 9.948844, 1.45154], [4.336464, 1.065948, 0.0], [-1.469364, 10.777914, 0.0], [-0.010414, 4.855983, 1.45154], [2.877514, 6.987878, 1.45154]]}, "structure_after_relaxing_A": {"symbols": ["O", "O", "O", "O", "O", "O", "O", "O", "O", "O", "O", "O", "Al", "Al", "Al", "Al", "Al", "Al", "Ga", "Ga"], "cell": [[5.785, 0.0, 0.0], [-2.9179, 11.843862, 0.0], [0.0, 0.0, 2.901603]], "positions": [[0.175002, 1.84251, 0.0], [2.777699, 2.022814, 0.0], [0.048805, 5.952082, -0.0], [2.818295, 5.89178, 0.0], [0.089401, 9.821048, -0.0], [2.692097, 10.001352, -0.0], [4.277835, 0.074882, 1.450801], [1.574826, 3.801081, 1.450801], [4.132755, 3.970047, 1.450801], [-1.265655, 7.873815, 1.450801], [1.292273, 8.04278, 1.450801], [-1.410736, 11.768979, 1.450801], [2.936151, 3.99845, 0.0], [-0.069051, 7.845412, -0.0], [1.380597, 1.820543, 1.450801], [1.486503, 10.023319, 1.450801], [4.346785, 1.074094, -0.0], [-1.479686, 10.769768, 0.0], [-0.017285, 4.833594, 1.450801], [2.884384, 7.010268, 1.450801]]}}], "superlattice": {"thicknesses_A": {"β-Al₀.₂₅Ga₁.₇₅O₃": 10.6, "β-Al₁.₅Ga₀.₅O₃": 10.2}, "atoms_held": [2, 5, 9, 12, 16, 19, 22, 25, 29, 32, 36, 39, 44, 47, 50, 53, 58, 61, 64, 67, 71, 74, 78, 81, 85, 88, 93, 96, 100, 103, 107, 110, 113, 116, 121, 124, 127, 130, 135, 138], "structure_before_relaxing_A": {"symbols": ["O", "O", "O", "O", "O", "O", "O", "O", "O", "O", "O", "O", "O", "O", "O", "O", "O", "O", "O", "O", "O", "O", "O", "O", "O", "O", "O", "O", "O", "O", "O", "O", "O", "O", "O", "O", "O", "O", "O", "O", "O", "O", "Al", "Al", "Al", "Al", "Ga", "Ga", "Ga", "Ga", "Ga", "Ga", "Ga", "Ga", "Ga", "Ga", "Ga", "Ga", "Ga", "Ga", "Ga", "Ga", "Ga", "Ga", "Ga", "Ga", "Ga", "Ga", "Ga", "Ga", "O", "O", "O", "O", "O", "O", "O", "O", "O", "O", "O", "O", "O", "O", "O", "O", "O", "O", "O", "O", "O", "O", "O", "O", "O", "O", "O", "O", "O", "O", "O", "O", "O", "O", "O", "O", "O", "O", "O", "O", "O", "O", "Al", "Al", "Al", "Al", "Al", "Al", "Al", "Al", "Al", "Al", "Al", "Al", "Al", "Al", "Al", "Al", "Al", "Al", "Al", "Al", "Al", "Ga", "Ga", "Ga", "Ga", "Ga", "Ga", "Ga"], "cell": [[5.785, 0.0, 0.0], [-2.9179, 11.843862, 0.0], [0.0, 0.0, 20.716805]], "positions": [[0.157082, 1.990999, 0.0], [0.157082, 1.990999, 3.017484], [0.157082, 1.990999, 6.034968], [0.157082, 1.990999, 9.052452], [2.77587, 2.116999, 3.017484], [2.77587, 2.116999, 6.034968], [2.77587, 2.116999, 9.052452], [0.026928, 5.853687, 0.0], [0.026928, 5.853687, 3.017484], [0.026928, 5.853687, 6.034968], [0.026928, 5.853687, 9.052452], [2.831387, 5.894978, 3.017484], [2.831387, 5.894978, 6.034968], [2.831387, 5.894978, 9.052452], [0.114387, 9.785463, 0.0], [0.114387, 9.785463, 3.017484], [0.114387, 9.785463, 6.034968], [0.114387, 9.785463, 9.052452], [2.722528, 9.902598, 3.017484], [2.722528, 9.902598, 6.034968], [2.722528, 9.902598, 9.052452], [4.29579, 0.057468, 1.508742], [4.29579, 0.057468, 4.526226], [4.29579, 0.057468, 7.54371], [1.608932, 3.893944, 1.508742], [1.608932, 3.893944, 4.526226], [1.608932, 3.893944, 7.54371], [1.608932, 3.893944, 10.561194], [4.114843, 3.992403, 1.508742], [4.114843, 3.992403, 4.526226], [4.114843, 3.992403, 7.54371], [-1.323788, 7.848258, 1.508742], [-1.323788, 7.848258, 4.526226], [-1.323788, 7.848258, 7.54371], [-1.323788, 7.848258, 10.561194], [1.297678, 7.954128, 1.508742], [1.297678, 7.954128, 4.526226], [1.297678, 7.954128, 7.54371], [-1.413045, 11.827394, 1.508742], [-1.413045, 11.827394, 4.526226], [-1.413045, 11.827394, 7.54371], [-1.413045, 11.827394, 10.561194], [2.962351, 4.040322, 0.0], [2.962351, 4.040322, 3.017484], [2.962351, 4.040322, 6.034968], [2.962351, 4.040322, 9.052452], [-0.109235, 7.778723, 3.017484], [-0.109235, 7.778723, 6.034968], [-0.109235, 7.778723, 9.052452], [1.374997, 1.91109, 1.508742], [1.374997, 1.91109, 4.526226], [1.374997, 1.91109, 7.54371], [1.513877, 9.958215, 1.508742], [1.513877, 9.958215, 4.526226], [1.513877, 9.958215, 7.54371], [1.513877, 9.958215, 10.561194], [4.33982, 1.100389, 0.0], [4.33982, 1.100389, 3.017484], [4.33982, 1.100389, 6.034968], [4.33982, 1.100389, 9.052452], [-1.459147, 10.781283, 3.017484], [-1.459147, 10.781283, 6.034968], [-1.459147, 10.781283, 9.052452], [-0.02691, 4.808947, 1.508742], [-0.02691, 4.808947, 4.526226], [-0.02691, 4.808947, 7.54371], [2.86665, 6.941329, 1.508742], [2.86665, 6.941329, 4.526226], [2.86665, 6.941329, 7.54371], [2.86665, 6.941329, 10.561194], [0.175002, 1.84251, 12.011996], [0.175002, 1.84251, 14.913599], [0.175002, 1.84251, 17.815202], [2.777699, 2.022814, 12.011996], [2.777699, 2.022814, 14.913599], [2.777699, 2.022814, 17.815202], [2.777699, 2.022814, 0.0], [0.048805, 5.952082, 12.011996], [0.048805, 5.952082, 14.913599], [0.048805, 5.952082, 17.815202], [2.818295, 5.89178, 12.011996], [2.818295, 5.89178, 14.913599], [2.818295, 5.89178, 17.815202], [2.818295, 5.89178, 0.0], [0.089401, 9.821048, 12.011996], [0.089401, 9.821048, 14.913599], [0.089401, 9.821048, 17.815202], [2.692097, 10.001352, 12.011996], [2.692097, 10.001352, 14.913599], [2.692097, 10.001352, 17.815202], [2.692097, 10.001352, 0.0], [4.277835, 0.074882, 10.561194], [4.277835, 0.074882, 13.462797], [4.277835, 0.074882, 16.3644], [4.277835, 0.074882, 19.266003], [1.574826, 3.801081, 13.462797], [1.574826, 3.801081, 16.3644], [1.574826, 3.801081, 19.266003], [4.132755, 3.970047, 10.561194], [4.132755, 3.970047, 13.462797], [4.132755, 3.970047, 16.3644], [4.132755, 3.970047, 19.266003], [-1.265655, 7.873815, 13.462797], [-1.265655, 7.873815, 16.3644], [-1.265655, 7.873815, 19.266003], [1.292273, 8.04278, 10.561194], [1.292273, 8.04278, 13.462797], [1.292273, 8.04278, 16.3644], [1.292273, 8.04278, 19.266003], [-1.410736, 11.768979, 13.462797], [-1.410736, 11.768979, 16.3644], [-1.410736, 11.768979, 19.266003], [2.936151, 3.99845, 12.011996], [2.936151, 3.99845, 14.913599], [2.936151, 3.99845, 17.815202], [-0.069051, 7.845412, 12.011996], [-0.069051, 7.845412, 14.913599], [-0.069051, 7.845412, 17.815202], [-0.069051, 7.845412, 0.0], [1.380597, 1.820543, 10.561194], [1.380597, 1.820543, 13.462797], [1.380597, 1.820543, 16.3644], [1.380597, 1.820543, 19.266003], [1.486503, 10.023319, 13.462797], [1.486503, 10.023319, 16.3644], [1.486503, 10.023319, 19.266003], [4.346785, 1.074094, 12.011996], [4.346785, 1.074094, 14.913599], [4.346785, 1.074094, 17.815202], [-1.479686, 10.769768, 12.011996], [-1.479686, 10.769768, 14.913599], [-1.479686, 10.769768, 17.815202], [-1.479686, 10.769768, 0.0], [-0.017285, 4.833594, 10.561194], [-0.017285, 4.833594, 13.462797], [-0.017285, 4.833594, 16.3644], [-0.017285, 4.833594, 19.266003], [2.884384, 7.010268, 13.462797], [2.884384, 7.010268, 16.3644], [2.884384, 7.010268, 19.266003]]}, "structure_after_relaxing_A": {"symbols": ["O", "O", "O", "O", "O", "O", "O", "O", "O", "O", "O", "O", "O", "O", "O", "O", "O", "O", "O", "O", "O", "O", "O", "O", "O", "O", "O", "O", "O", "O", "O", "O", "O", "O", "O", "O", "O", "O", "O", "O", "O", "O", "Al", "Al", "Al", "Al", "Ga", "Ga", "Ga", "Ga", "Ga", "Ga", "Ga", "Ga", "Ga", "Ga", "Ga", "Ga", "Ga", "Ga", "Ga", "Ga", "Ga", "Ga", "Ga", "Ga", "Ga", "Ga", "Ga", "Ga", "O", "O", "O", "O", "O", "O", "O", "O", "O", "O", "O", "O", "O", "O", "O", "O", "O", "O", "O", "O", "O", "O", "O", "O", "O", "O", "O", "O", "O", "O", "O", "O", "O", "O", "O", "O", "O", "O", "O", "O", "O", "O", "Al", "Al", "Al", "Al", "Al", "Al", "Al", "Al", "Al", "Al", "Al", "Al", "Al", "Al", "Al", "Al", "Al", "Al", "Al", "Al", "Al", "Ga", "Ga", "Ga", "Ga", "Ga", "Ga", "Ga"], "cell": [[5.785, 0.0, 0.0], [-2.9179, 11.843862, 0.0], [0.0, 0.0, 20.716805]], "positions": [[0.186969, 1.93496, -0.031632], [0.165333, 1.971123, 3.009678], [0.157082, 1.990999, 6.034968], [0.199896, 1.944686, 9.105765], [2.770759, 2.111826, 3.013335], [2.77587, 2.116999, 6.034968], [2.75596, 2.09471, 9.0863], [0.038857, 5.936013, 0.044374], [0.030936, 5.869239, 3.027854], [0.026928, 5.853687, 6.034968], [0.031983, 5.864882, 9.032368], [2.834524, 5.905128, 3.013391], [2.831387, 5.894978, 6.034968], [2.82578, 5.893773, 9.041114], [0.068025, 9.793452, -0.014407], [0.11587, 9.78545, 3.019034], [0.114387, 9.785463, 6.034968], [0.117996, 9.800201, 9.045872], [2.722067, 9.895127, 3.010683], [2.722528, 9.902598, 6.034968], [2.72657, 9.915696, 9.054668], [4.284536, 0.060788, 1.520758], [4.29579, 0.057468, 4.526226], [4.303358, 0.069866, 7.55036], [1.601184, 3.885945, 1.514764], [1.608932, 3.893944, 4.526226], [1.604806, 3.886035, 7.547433], [1.583558, 3.823232, 10.545787], [4.124559, 3.987552, 1.523417], [4.114843, 3.992403, 4.526226], [4.114914, 3.976743, 7.542027], [-1.294668, 7.857382, 1.46375], [-1.323788, 7.848258, 4.526226], [-1.325941, 7.852684, 7.543583], [-1.298602, 7.860489, 10.582259], [1.2889, 7.974377, 1.456153], [1.297678, 7.954128, 4.526226], [1.297451, 7.960686, 7.546714], [-1.420203, 11.770379, 1.460224], [-1.413045, 11.827394, 4.526226], [-1.408064, 11.827835, 7.539591], [-1.407431, 11.826604, 10.586027], [2.946712, 4.029357, 0.037097], [2.957945, 4.040333, 3.017577], [2.962351, 4.040322, 6.034968], [2.949516, 4.024985, 9.040602], [-0.115473, 7.794124, 3.008248], [-0.109235, 7.778723, 6.034968], [-0.109685, 7.795314, 9.053005], [1.372055, 1.875177, 1.496223], [1.374997, 1.91109, 4.526226], [1.369491, 1.902999, 7.55736], [1.519314, 9.971943, 1.48839], [1.513877, 9.958215, 4.526226], [1.515029, 9.968183, 7.546376], [1.514944, 9.996125, 10.561434], [4.344079, 1.089105, 0.005066], [4.337229, 1.103696, 3.022843], [4.33982, 1.100389, 6.034968], [4.349157, 1.113904, 9.061512], [-1.460303, 10.783427, 3.008992], [-1.459147, 10.781283, 6.034968], [-1.455573, 10.8035, 9.061783], [-0.024511, 4.834841, 1.515475], [-0.02691, 4.808947, 4.526226], [-0.031553, 4.807416, 7.537744], [2.877677, 6.970101, 1.516495], [2.86665, 6.941329, 4.526226], [2.863909, 6.946749, 7.537806], [2.875915, 6.968784, 10.529342], [0.179461, 1.876518, 12.011709], [0.175002, 1.84251, 14.913599], [0.17557, 1.847221, 17.813621], [2.784801, 2.044614, 12.001886], [2.777699, 2.022814, 14.913599], [2.781761, 2.02926, 17.822591], [2.756483, 2.087198, -0.010467], [0.03859, 5.931375, 11.988747], [0.048805, 5.952082, 14.913599], [0.048256, 5.946456, 17.822861], [2.816042, 5.880806, 12.002351], [2.818295, 5.89178, 14.913599], [2.820552, 5.899385, 17.822288], [2.822069, 5.895846, 0.033004], [0.069354, 9.804911, 12.045106], [0.089401, 9.821048, 14.913599], [0.08482, 9.812783, 17.817561], [2.73312, 9.990219, 12.066409], [2.692097, 10.001352, 14.913599], [2.697845, 9.991315, 17.809845], [2.720811, 9.982966, -0.036572], [4.289272, 0.091572, 10.580139], [4.281534, 0.082706, 13.456488], [4.277835, 0.074882, 16.3644], [4.271555, 0.032149, 19.224305], [1.576717, 3.804072, 13.464096], [1.574826, 3.801081, 16.3644], [1.580841, 3.826399, 19.26336], [4.120706, 3.981948, 10.51997], [4.133067, 3.969278, 13.455535], [4.132755, 3.970047, 16.3644], [4.130383, 3.989526, 19.286919], [-1.264352, 7.852567, 13.466851], [-1.265655, 7.873815, 16.3644], [-1.261204, 7.849785, 19.27618], [1.289663, 7.978013, 10.587888], [1.29027, 8.033738, 13.46568], [1.292273, 8.04278, 16.3644], [1.290916, 8.028812, 19.272925], [-1.402589, 11.787435, 13.47074], [-1.410736, 11.768979, 16.3644], [-1.410161, 11.786672, 19.277936], [2.941649, 4.006917, 11.995671], [2.936151, 3.99845, 14.913599], [2.938926, 4.014631, 17.825623], [-0.078117, 7.822594, 12.016516], [-0.069051, 7.845412, 14.913599], [-0.073929, 7.835256, 17.817544], [-0.08099, 7.821471, 0.018174], [1.39339, 1.873566, 10.563876], [1.381837, 1.835121, 13.467914], [1.380597, 1.820543, 16.3644], [1.393749, 1.849501, 19.249724], [1.484719, 10.019741, 13.474546], [1.486503, 10.023319, 16.3644], [1.48429, 9.993721, 19.255429], [4.355777, 1.102677, 12.018154], [4.346785, 1.074094, 14.913599], [4.348876, 1.077328, 17.809826], [-1.462664, 10.790961, 12.020036], [-1.479686, 10.769768, 14.913599], [-1.479616, 10.775438, 17.823533], [-1.467655, 10.769125, 0.004224], [-0.020406, 4.81278, 10.531023], [-0.017091, 4.834352, 13.457586], [-0.017285, 4.833594, 16.3644], [-0.015268, 4.839306, 19.287212], [2.881371, 7.003173, 13.454836], [2.884384, 7.010268, 16.3644], [2.884522, 7.003816, 19.28638]]}}, "run_times": ["r²SCAN relaxation of a strained layer in the DFT code, 2 runs (20 atoms): 22 to 49 s each on 16 vCPUs (AMD EPYC).", "r²SCAN bands and permittivity of a strained layer in the DFT code, 2 runs (20 atoms): 80 to 200 s each on 16 vCPUs (AMD EPYC, Intel Xeon).", "r²SCAN, HSE06, dielectric-dependent hybrid and spin–orbit levels of a strained layer in the DFT code, 2 runs (20 atoms): 81 to 144 s each on 16 vCPUs (AMD EPYC).", "r²SCAN relaxation of the superlattice (140 atoms): 128 s on 16 vCPUs (AMD EPYC)."]}